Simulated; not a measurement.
{"formula": "ScNiSi3", "space_group": "Cmmm", "property": "phonon-limited electrical resistivity", "method": {"name": "Harmonic phonons and their coupling to the electrons by linear response in r²SCAN, without spin–orbit coupling, and then the Boltzmann equation, whose result our own script scales to the converged plasma energy", "program": "dft", "known_error": "In our tests it gave 0.35 to 1.6 times the measured resistivities of 37 compounds, and typically 0.85 times."}, "notes": ["The mesh of phonons stands for a supercell 11 Å wide. The electrons' smearing of 0.4 eV, with which the phonons were calculated, can hide a weak charge-density wave. For the sums over the Fermi surface, the phonons and their coupling were interpolated onto a much denser mesh.", "The resistivity that is given without an axis is the inverse of the conductivity's mean over directions, the mean free path is a mean too, and the plasma energy a root mean square.", "In our tests on 20 superconductors, λ in r²SCAN was typically 1.5 times the value inferred from experiment."], "structure": {"cell": {"a": 3.835, "b": 20.594, "c": 3.82}, "sites": [["Sc", "4i", 0, 0.1695, 0], ["Ni", "4j", 0, 0.3877, 0.5], ["Si", "4i", 0, 0.4429, 0], ["Si", "4j", 0, 0.0573, 0.5], ["Si", "4j", 0, 0.2818, 0.5]], "relaxed_in": "r²SCAN", "starting_structure": "a calculated one from the Materials Project"}, "values": {"resistivity_300K_microohm_cm": 24, "resistivity_by_axis_300K_microohm_cm": {"a": 16, "b": 69, "c": 20}, "resistivity_rise_300K_percent_per_K": 0.38, "resistivity_77K_microohm_cm": 2.7, "resistivity_of_8nm_wire_along_best_of_three_axes_300K_microohm_cm": 30, "current_weighted_mean_free_path_300K_nm": 8.8, "drude_lifetime_300K_fs": 11, "electronic_thermal_conductivity_by_wiedemann_franz_300K_W_per_m_K": 31, "plasma_energy_eV": 4.2, "plasma_energy_by_axis_eV": {"a": 5.0, "b": 2.6, "c": 4.7}, "root_mean_square_fermi_speed_1e6_m_per_s": 0.65, "states_of_both_spins_at_fermi_level_per_eV_per_atom": 0.24, "electron_phonon_coupling_lambda": 0.44, "transport_electron_phonon_coupling": 0.42, "phonon_energy_below_which_half_of_the_transport_coupling_lies_meV": 22, "phonon_energy_below_which_half_of_the_resistivity_at_77K_lies_meV": 20}, "ground_state": {"method": "r²SCAN", "program": "dft", "energy_above_hull_meV_per_atom": 0, "magnetic_order": "none"}, "notes_on_the_results": {"notes": ["In μΩ cm, the resistivity is 1207 times the transport coupling, λ_tr, over the square of the plasma energy in eV, times 0.92 for how fully 300 K excites the phonons, and times 0.90 for the rest: the current favours the states that scatter least, and the bands change within kT of the Fermi level. The rise with temperature and the value at 77 K are by Ziman's formula, which at 77 K lay 10 to 80% above the full Boltzmann equation in our tests.", "The wire is a square one along a, the best of three directions at right angles, whose walls scatter every electron diffusely. Wires in other directions may differ: in our two tests on cubic metals, they gave up to 7% more in NiAl, and about twice as much in ReO₃.", "The mean free path isn't scaled to the converged plasma energy, and its convergence with the mesh for the Fermi surface wasn't checked. With an eighth of the points on the mesh for the Fermi surface, the resistivity comes out within 1%, and changes by up to 3% along single directions, and the wire's differs by 4%. The full mesh's density of states is within 3% of the converged one. There were 2 runs, in which the phonons' mesh, the k-points and the Fermi surface's mesh stood for supercells of the following widths. At 11, 34 and 92 Å, the Fermi surface wasn't well resolved, and λ was 0.45. The run at 11, 34 and 137 Å gave this result. The phonons' own mesh wasn't refined. The phonons were calculated directly at none of the wavevectors that would double the primitive cell, so an instability there could be missed."]}, "run_times": {"this_property": ["r²SCAN single point, 2 runs (10 atoms): 9 s (60 k-points) and 25 s (640 k-points) on 4 vCPUs (AMD EPYC).", "r²SCAN relaxation (10 atoms, 240 k-points, 4 steps): 12 s on 16 vCPUs (AMD EPYC).", "r²SCAN DFPT electron–phonon coupling with its ground state, Boltzmann resistivity and Eliashberg equations, 2 runs (10 atoms, 243 k-points, 9-point q-mesh): 54 min (15,552-point fine k- and q-mesh) and 1.7 h (4,608-point fine k- and q-mesh) on 60 vCPUs.", "Together these used 158 vCPU-hours."]}}